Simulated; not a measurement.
{"step": "SiF2I* → SiFI* + F*", "face": "tetragonal MoSi₂(110)", "about": "Part of a network of reactions for the thermal atomic layer deposition of MoSi2 on itself. The slab was cut from the crystal at rev-vdW-DF2's lattice (a = 3.215, c = 7.867 Å), and is 6.8 Å thick, with its lowest 50% of atoms held and Mo and Si outermost. In rev-vdW-DF2 its surface energy is 8% above that of the lowest face that was tried, (112), at chemical potentials midway between those of the film's equilibria with its two neighbouring solids. In rev-vdW-DF2's tests of this slab with Cl, CO and an adatom, a finer k-mesh than the energies' moved an energy of adsorption by up to 0.005 eV (0.2%), a wider cell (where the site was the same) by 0.007 eV (0.3%), and more held layers by 0.04 eV (2.1%), where the percentages are of those energies' mean size. The film is taken to be this form of the crystal, though it may grow in another, or be amorphous.", "method": "Plane-wave PAW DFT in our DFT code. rev-vdW-DF2 made the structures and vibrations, from starts that learned potentials proposed, and r²SCAN+rVV10, optB88-vdW and RPBE are single points on those structures. optB88-vdW is close kin to rev-vdW-DF2, so their agreement shows little, and RPBE has no dispersion, so it binds large fragments too weakly. A star marks what is adsorbed. Each fragment is alone in its cell on a clean face, where a film that grows is crowded and rough. Energies are electronic, with no zero-point energy unless they say so. The slab is Mo28Si56, with its lowest 42 atoms held, in a cell of 1.25 nm² by 22.5 Å, with a dipole correction. Its k-mesh is 2×2 shifted for structures and 3×3 for energies, which are extrapolated from a Gaussian smearing of 0.2 eV. Each energy had a search for lower electronic states. rev-vdW-DF2's also tested for a magnet, and the other methods have spin only where it found one. Wavenumbers are with the slab held still, so by the reduced mass the stretch of a bond to one of its atoms is too low, by up to about half where that atom is much the lighter. Reactants and products are each at their lowest found, and apart, from runs that aren't among those timed here. Atoms count as bonded within 1.22 times the sum of their covalent radii plus 0.1 Å, and hollows of different stacking aren't told apart.", "search": "The learned potential PET-MAD began 18 scans and 40 guesses with the bonds half made, and refined the lowest, which it also tried at 24 other places. Another learned potential climbed from 32 copies of the lowest tops. DFT tried 4 of the lowest paths, and a lower one may exist. Moves between sites and conformers are taken to be faster than the step. One calculator jumped between all these structures, which is the likely cause of any warning on its trajectory's energy.", "known_errors": ["Against 15 barriers of small molecules on Ru, Rh, Ir and NiAl, derived from measurements (three are those of functionals that match molecular beams, one of them RPBE), the mean absolute error was 0.41 eV (46% of the mean size) in rev-vdW-DF2, 0.50 (55%) in r²SCAN+rVV10, 0.35 (39%) in optB88-vdW and 0.16 (18%) in RPBE. On average rev-vdW-DF2 put the 7 from the gas 0.56 eV (77%) too low, the 5 splittings on the surface 0.29 eV (31%) too low and the 3 recombinations 0.28 eV (22%) too high. In rev-vdW-DF2, 29 differences between them of over 0.2 eV (0.87 on average) were 58% off, and 86% had the right sign. So rev-vdW-DF2 missed our pass mark (0.2 eV and 25%, with differences under 50% off and 85% right in sign). RPBE met it. Trends between faces are barely tested. No measured case had a halogen, a precursor or a large ligand, or was on Mo or a silicide.", "A random 162 steps were searched again on PET-MAD alone, about three times as hard and from another seed. In rev-vdW-DF2 its top was over 0.1 eV lower (about 14% of a typical barrier) in 24, and that much higher in 11. Only 10 of the lower ones were converged saddles that lead to the products, and those were at most 0.5 eV lower.", "As a test of the program alone, VASP made r²SCAN+rVV10 single points on the same structures for 1099 steps of smaller fragments without spin. Its barriers differed from our DFT code's by a mean 0.004 eV (0.6% of their mean size), and by at most 0.03."], "outcome": "The top is a saddle that was converged on DFT's forces, with a negative curvature along its mode. DFT relaxations from its two sides gave the structures before and after it. Those could stop at 0.05 eV/Å, so either may be a shelf and no true minimum.", "top_above_the_reactants_eV": {"rev-vdW-DF2": 0.93, "r²SCAN+rVV10": 1.04, "optB88-vdW": 0.95, "RPBE": 1.02, "range": "0.11 eV, 11% of their mean size (0.11 eV without RPBE)"}, "reaction_energy_eV": {"rev-vdW-DF2": 0.85, "r²SCAN+rVV10": 0.99, "optB88-vdW": 0.87, "RPBE": 0.92, "range": "0.14 eV, 15% of their mean size (0.14 eV without RPBE)", "signs": "agree"}, "rates": {"about": "By transition-state theory, at kT/h over the highest in free energy of the top and the two sides, with no tunnelling, diffusion or count of equivalent paths. Where two fragments meet, a constant is per site, and is to be multiplied by both coverages. The adsorbate's atoms vibrate harmonically on a rigid slab, with imaginary modes and those under 50 cm⁻¹ raised to that, which understates the entropy of what is loosely bound.", "°C": [200, 300, 400], "forward": {"rev-vdW-DF2_zero_point_change_to_the_top_eV": -0.03, "rev-vdW-DF2_prefactor_over_the_top_at_300_°C_per_s": "2.2e+12", "log10_rate_constant_per_s": {"rev-vdW-DF2": [2.7, 4.4, 5.6], "r²SCAN+rVV10": [1.5, 3.4, 4.8], "optB88-vdW": [2.5, 4.2, 5.4], "RPBE": [1.8, 3.6, 5.0], "range": [1.2, 1.0, 0.8], "range_without_RPBE": [1.2, 1.0, 0.8]}}, "backward": {"rev-vdW-DF2_zero_point_change_to_the_top_eV": 0.0, "rev-vdW-DF2_prefactor_over_the_top_at_300_°C_per_s": "1.6e+12", "log10_rate_constant_per_s": {"rev-vdW-DF2": [11.4, 11.5, 11.6], "r²SCAN+rVV10": [11.6, 11.7, 11.8], "optB88-vdW": [11.3, 11.5, 11.6], "RPBE": [11.2, 11.4, 11.5], "range": [0.4, 0.3, 0.3], "range_without_RPBE": [0.3, 0.2, 0.2]}}}, "in_rev-vdW-DF2": {"apart": {"SiF2I*": "Si to 1 Mo; I to 1 Mo", "F*": "F to 1 Mo", "SiFI*": "Si to 1 Mo and 1 Si; I to 1 Mo"}, "along_the_path": {"before": {"eV_against_the_top_on_the_structures_mesh": -0.91, "parting_Si2–F3_Å": 1.61, "bonded": "Si to 1 Mo; I to 1 Mo"}, "top": {"eV_against_the_top_on_the_structures_mesh": 0.0, "parting_Si2–F3_Å": 2.3, "bonded": "Si to 1 Mo and 1 Si; F to 1 Si; I to 1 Mo"}, "after": {"eV_against_the_top_on_the_structures_mesh": -0.04, "parting_Si2–F3_Å": 2.81, "bonded": "Si to 1 Mo and 1 Si; F to 1 Si; I to 1 Mo"}}, "at_the_top": {"bonds_to_the_slab_Å": {"Si2–Mo(s)": [2.38], "Si2–Si(s)": [2.81], "F3–Si(s)": [1.76], "I4–Mo(s)": [2.94]}, "own_bonds_Å": {"F1–Si2": 1.61, "Si2–I4": 2.77}, "bader_charge_e": -0.89, "bader_charges_e": {"F1": -0.85, "Si2": 1.19, "F3": -0.88, "I4": -0.35}, "work_function_eV": {"clean": 4.45, "with_it": 4.81}, "d_band_centre_of_the_bonded_atoms_when_clean_eV": -0.11, "largest_move_of_a_slab_atom_Å": 0.31, "wavenumbers_cm-1": "127i 45 57 95 101 135 139 184 223 279 453 846", "structure_Å": "F1 0.00 0.00 3.67; Si2 -0.38 0.20 2.12; F3 1.58 1.40 2.05; I4 -2.53 1.85 2.71; Si(s) -0.86 1.88 -0.08; Mo(s) -0.11 -0.66 -0.08; Si(s) 1.68 1.36 0.30; Mo(s) -3.46 2.28 -0.05"}}, "run_times": ["a search for a fragment's poses with the learned potential PET-MAD (88 atoms): 443 s on 16 vCPUs (AMD EPYC).", "a search for a step's saddles with the learned potential PET-MAD (88 atoms): 698 s on 16 vCPUs (AMD EPYC).", "rev-vdW-DF2 search for a saddle and its ends in our DFT code, with the learned potential PET-MAD choosing the steps, 2 runs (88 atoms): 477 to 625 s each on 16 vCPUs (AMD EPYC, Intel Xeon).", "rev-vdW-DF2 relaxation of a slab in our DFT code (84 atoms): 23 s on 16 vCPUs (AMD EPYC).", "rev-vdW-DF2 single point on a slab in our DFT code, with a search for lower electronic states, 3 runs (84 to 88 atoms): 35 to 742 s each on 16 vCPUs (AMD EPYC, Intel Xeon).", "r²SCAN+rVV10 single point on a slab in our DFT code, with a search for lower electronic states, 2 runs (84 to 88 atoms): 122 to 251 s each on 16 vCPUs (AMD EPYC, Intel Xeon).", "optB88-vdW single point on a slab in our DFT code, with a search for lower electronic states, 2 runs (84 to 88 atoms): 38 to 63 s each on 16 vCPUs (AMD EPYC, Intel Xeon).", "RPBE single point on a slab in our DFT code, with a search for lower electronic states, 2 runs (84 to 88 atoms): 88 to 101 s each on 16 vCPUs (Intel Xeon).", "searches for saddles and their ends with a learned potential, and not DFT (88 atoms): 18 s on one shared H100.", "rev-vdW-DF2 force constants of an adsorbate by finite differences in our DFT code (88 atoms): 365 s on 16 vCPUs (AMD EPYC)."]}